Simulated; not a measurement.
{"formula": "Cu2NiSn", "space_group": "Fm-3m", "property": "relaxed structure and ground state", "method": {"name": "r²SCANh", "program": "dft", "in_general": "The crystal is relaxed with density functional theory in a plane-wave PAW code, using r²SCANh, a hybrid of r²SCAN with a tenth of exact exchange, with spin. DFT starts from a learned potential's guess (PET-MAD or PET-OMat) where that lies near the starting structure, and from the starting structure too where the guess goes far. A few collinear magnetic orders are tried wherever a moment survives, and the relaxation keeps the starting symmetry unless such an order lowers it. All this is at 0 K, for perfectly ordered crystals, without zero-point energy, spin–orbit coupling, a Hubbard U or long-range dispersion forces. Here r²SCAN relaxes each crystal first and searches its magnetic orders. r²SCANh then relaxes it again on a coarser k-mesh, and its energy is corrected to the usual mesh by the change that r²SCAN shows between the two. That leaves an error of about 2 meV per atom in an insulator, and up to 20 in a metal. Where both functionals give a crystal no moments and a gap of over 0.15 eV, and r²SCAN shows that the coarser mesh displaces its structure, that is corrected in the same way.", "caveats": ["Elemental Ni's magnetic order and energy are in doubt, since its d orbitals have several states. In our tests in HSE06, a ferromagnet of lower symmetry lay 0.05 eV per atom below the cubic one that was compared."]}, "notes": ["r²SCANh began from r²SCAN's result, and ran on a coarser k-mesh. Its energy is corrected to the usual mesh by the change that r²SCAN shows between the two, which in a metal leaves it uncertain by 5 to 20 meV per atom.", "Elemental Ni's magnetic order and energy are in doubt, since its d orbitals have several states. In our tests in HSE06, a ferromagnet of lower symmetry lay 0.05 eV per atom below the cubic one that was compared."], "structure": {"cell": {"a": 5.991}, "sites": [["Cu", "8c", 0.25, 0.25, 0.25], ["Ni", "4a", 0, 0, 0], ["Sn", "4b", 0.5, 0.5, 0.5]], "relaxed_in": "r²SCANh", "starting_structure": "a calculated one from the Materials Project", "before_relaxation": {"space_group": "Fm-3m", "cell": {"a": 6.051}, "sites": [["Cu", "8c", 0.25, 0.25, 0.25], ["Ni", "4a", 0, 0, 0], ["Sn", "4b", 0.5, 0.5, 0.5]]}}, "values": {"volume_Å3_per_atom": 13.44, "density_g_per_cm3": 9.4, "formation_energy_eV_per_atom": 0.055, "band_gap_eV": 0.0, "magnetic_order": "ferromagnetic", "net_spin_moment_μB_per_formula_unit": 0.33, "largest_atomic_spin_moment_μB": 0.23}, "notes_on_the_results": {"notes": ["Relaxed Cu₂NiSn: space group Fm-3m, 4 atoms in the primitive cell, 13.44 Å³ per atom, 9.40 g/cm³", "Neighbours: Cu has 4 Ni at 2.59 Å, 4 Sn at 2.59 Å and 6 Cu at 3.00 Å. Ni has 8 Cu at 2.59 Å and 6 Sn at 3.00 Å. Sn has 8 Cu at 2.59 Å and 6 Ni at 3.00 Å.", "Formation energy: 0.055 eV per atom, from fcc Cu (space group Fm-3m), ferromagnetic fcc Ni (space group Fm-3m) and grey Sn (space group Fd-3m).", "Magnetism: ferromagnetic, with a net moment of 0.33 μB per formula unit (μ₀M = 0.072 T). The moments within atomic spheres, whose radii are about 0.4 of each atom's shortest bond and so grow with it, are Ni 0.23 μB. r²SCAN gives smaller moments or none. These came from a start with parallel high spins in r²SCANh, which ended 2 meV per atom below its run from r²SCAN's state, before any atom moved. Opposed spins of that size weren't tried, so they may lie lower.", "r²SCAN had relaxed the crystal to 13.49 Å³ per atom.", "Band gap (r²SCANh): none, so it is a metal."]}, "run_times": {"this_calculation": ["The learned potential PET-OMat, first guess at the structure, which DFT may not use (4 atoms): 7 s on 4 vCPUs (Intel Xeon).", "r²SCAN single point, 14 runs: from 2 s (4 atoms, 432 k-points) to 8 s (4 atoms, 16×16×16 k-mesh, spin-polarised) on 4 vCPUs (AMD EPYC), summing to 62 s.", "r²SCAN relaxation, 2 runs (4 atoms): 4 s (9×9×9 k-mesh, 5 steps) and 7 s (16×16×16 k-mesh, 4 steps) on 4 vCPUs (AMD EPYC).", "r²SCANh single point, 3 runs (4 atoms, 432 k-points): from 17 s to 71 s (spin-polarised) on 16 vCPUs (AMD EPYC), summing to 2.6 min.", "r²SCANh relaxation, 2 runs (4 atoms, 432 k-points, 3 steps): 77 s and 2.8 min (spin-polarised) on 16 vCPUs.", "Together these used 1.9 vCPU-hours."]}}